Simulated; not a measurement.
{"formula": "Sr3CuPtO6", "space_group": "C2/c", "property": "phonon spectrum", "method": {"name": "harmonic phonons by finite displacements in r²SCAN", "program": "The DFT code for the forces and phonopy 4.13 for the interpolation, with our own scripts for the force constants and sums", "known_error": "In our tests of r²SCAN on magnetic insulators, mostly with a U, the highest optical frequency at Γ, without any longitudinal shift, was typically 1% from the measured one and at worst 35% (17 crystals), and the entropy, which lacks the spins' part, up to 22% too low (4)."}, "notes": ["The force constants are from frozen waves at 8 distinct wavevectors, on a superlattice that is at least 13 Å across.", "Its magnetic state has less symmetry than its space group, as has any distortion that comes with it, which can split modes, and where it makes two kinds of one named point, the softer is listed.", "The LO–TO splitting is from Born charges and ε∞ found by perturbation theory with PBEsol+U, on the crystal as relaxed in PBEsol+U, with a U of 7 eV on Cu, so the longitudinal modes and the highest frequency are less sure than the rest.", "The sums over the modes are given whether or not the crystal survives to each temperature, and leave out anharmonicity, thermal expansion and the spins' part.", "An instability between the calculated wavevectors could be missed, as could a weak one to a uniform strain.", "The Debye temperature is that of a Debye spectrum with the same mean frequency, and can lie far from the usual one, which rests on the sound waves.", "The dispersion's lines are in the reciprocal axes of the conventional cell, and run from Γ up to the wave that doubles the primitive cell. A point with * is interpolated, which is least sure for the lowest branches, and can make a real mode imaginary. At ζ = 0 the longitudinal modes have their shift for that direction. The moments make some equivalent directions unlike. Each line is only one of those, and its indices don't say which.", "Wavevectors q are in the reciprocal axes of the conventional cell.", "The values leave out spin–orbit coupling.", "The remaining notes are on the crystal's structure and ground state.", "r²SCAN can choose the wrong magnetic order, or give one to a crystal that really has none."], "caution": "The crystal's structure or ground state is in some doubt; see the notes after the results.", "values": {"has_imaginary_modes": false, "highest_frequency_cm-1": 626, "optical_frequencies_at_gamma_cm-1": [104, 105, 106, 111, 113, 115, 119, 122, 127, 128, 136, 137, 140, 146, 151, 153, 158, 168, 173, 175, 186, 186, 188, 195, 197, 198, 204, 216, 247, 265, 267, 280, 294, 299, 314, 328, 328, 335, 348, 350, 351, 373, 374, 379, 380, 392, 414, 440, 446, 472, 500, 514, 514, 533, 542, 563, 566, 578, 587, 593, 604, 609, 621], "frequencies_at_zone_boundary_cm-1": {"q = (1/2, 1/2, 0)": [58, 67, 73, 77, 99, 104, 110, 119, 120, 122, 125, 129, 130, 132, 138, 141, 147, 150, 155, 156, 157, 167, 171, 180, 187, 192, 195, 195, 197, 206, 228, 229, 268, 277, 290, 294, 307, 314, 329, 333, 334, 335, 359, 360, 368, 373, 377, 384, 402, 403, 446, 446, 489, 492, 527, 534, 536, 547, 571, 573, 591, 593, 606, 610, 616, 617], "q = (1/2, 1/2, 1/2)": [67, 82, 90, 92, 93, 96, 105, 113, 113, 120, 126, 128, 133, 134, 142, 146, 150, 156, 158, 163, 166, 166, 174, 176, 181, 189, 191, 192, 199, 200, 214, 251, 258, 267, 268, 291, 302, 308, 331, 335, 340, 347, 356, 360, 367, 368, 370, 382, 406, 428, 454, 463, 473, 488, 514, 529, 545, 556, 571, 581, 595, 596, 603, 606, 609, 625], "q = (1, 0, 0)": [68, 82, 87, 88, 97, 99, 115, 115, 118, 118, 126, 127, 127, 129, 139, 140, 148, 148, 150, 161, 171, 172, 177, 179, 182, 187, 190, 191, 191, 201, 210, 255, 264, 265, 293, 293, 301, 301, 337, 339, 341, 351, 352, 353, 369, 373, 374, 388, 390, 413, 447, 452, 478, 493, 523, 528, 541, 562, 575, 575, 585, 600, 605, 605, 611, 623], "q = (0, 0, 1/2)": [69, 69, 80, 80, 103, 103, 109, 109, 121, 121, 124, 124, 133, 133, 141, 141, 144, 144, 145, 145, 168, 168, 182, 182, 188, 188, 194, 194, 212, 212, 228, 228, 271, 271, 291, 291, 298, 298, 318, 318, 340, 340, 359, 359, 373, 373, 384, 384, 417, 417, 447, 447, 489, 489, 530, 530, 545, 545, 570, 570, 590, 590, 607, 607, 616, 616], "q = (1, 0, 1/2)": [100, 100, 103, 103, 105, 105, 110, 110, 115, 115, 119, 119, 131, 131, 135, 135, 150, 150, 162, 162, 167, 167, 171, 171, 174, 174, 190, 190, 196, 196, 227, 227, 271, 271, 286, 286, 303, 303, 329, 329, 342, 342, 361, 361, 365, 365, 374, 374, 417, 417, 447, 447, 485, 485, 550, 550, 556, 556, 570, 570, 594, 594, 599, 599, 618, 618]}, "dispersion_cm-1": {"(ζ, 0, 0)": {"ζ = 0": [0, 0, 0, 104, 106, 106, 113, 115, 115, 119, 123, 127, 128, 137, 140, 144, 146, 151, 153, 158, 173, 175, 181, 186, 186, 188, 195, 197, 199, 204, 216, 247, 265, 271, 280, 294, 299, 314, 328, 333, 335, 348, 350, 351, 374, 377, 379, 380, 392, 415, 440, 469, 472, 500, 514, 522, 542, 552, 566, 578, 587, 593, 601, 604, 609, 621], "ζ = 1/2*": [42, 55, 79, 93, 98, 106, 109, 114, 116, 119, 124, 130, 131, 135, 142, 143, 144, 152, 154, 157, 160, 166, 167, 179, 185, 189, 195, 196, 200, 205, 228, 232, 270, 276, 287, 300, 307, 315, 328, 331, 338, 338, 353, 358, 365, 372, 380, 385, 401, 403, 445, 454, 487, 493, 524, 529, 543, 554, 555, 583, 591, 594, 599, 610, 616, 619], "ζ = 1": [68, 82, 87, 88, 97, 99, 115, 115, 118, 118, 126, 127, 127, 129, 139, 140, 148, 148, 150, 161, 171, 172, 177, 179, 182, 187, 190, 191, 191, 201, 210, 255, 264, 265, 293, 293, 301, 301, 337, 339, 341, 351, 352, 353, 369, 373, 374, 388, 390, 413, 447, 452, 478, 493, 523, 528, 541, 562, 575, 575, 585, 600, 605, 605, 611, 623]}, "(0, ζ, 0)": {"ζ = 0": [0, 0, 0, 104, 105, 107, 111, 113, 115, 119, 122, 127, 128, 136, 137, 141, 146, 151, 158, 168, 173, 175, 176, 186, 188, 189, 195, 198, 204, 216, 218, 247, 265, 267, 280, 294, 299, 314, 328, 328, 342, 350, 351, 353, 373, 374, 379, 384, 402, 414, 440, 446, 472, 501, 514, 523, 533, 557, 563, 578, 587, 593, 604, 609, 614, 621], "ζ = 1/2*": [43, 51, 81, 87, 104, 107, 109, 111, 117, 119, 124, 124, 132, 134, 135, 143, 144, 151, 153, 165, 172, 174, 178, 179, 185, 186, 196, 198, 201, 207, 209, 257, 258, 266, 288, 291, 298, 310, 325, 331, 347, 348, 354, 361, 366, 376, 379, 383, 398, 414, 443, 449, 473, 498, 524, 526, 536, 558, 566, 579, 583, 590, 604, 610, 617, 623], "ζ = 1": [68, 82, 87, 88, 97, 99, 115, 115, 118, 118, 126, 127, 127, 129, 139, 140, 148, 148, 150, 161, 171, 172, 177, 179, 182, 187, 190, 191, 191, 201, 210, 255, 264, 265, 293, 293, 301, 301, 337, 339, 341, 351, 352, 353, 369, 373, 374, 388, 390, 413, 447, 452, 478, 493, 523, 528, 541, 562, 575, 575, 585, 600, 605, 605, 611, 623]}, "(0, 0, ζ)": {"ζ = 0": [0, 0, 0, 104, 106, 106, 113, 113, 115, 119, 124, 127, 128, 136, 137, 140, 146, 151, 153, 158, 173, 175, 186, 186, 188, 194, 195, 197, 199, 204, 216, 247, 265, 271, 281, 294, 299, 314, 328, 331, 335, 348, 351, 357, 374, 374, 379, 380, 392, 428, 440, 458, 472, 500, 514, 533, 537, 542, 566, 578, 587, 593, 603, 604, 609, 621], "ζ = 1/4*": [35, 41, 66, 97, 105, 106, 108, 111, 113, 117, 126, 128, 129, 134, 136, 139, 147, 148, 152, 155, 168, 178, 180, 180, 184, 193, 195, 197, 208, 212, 215, 241, 268, 271, 284, 292, 298, 312, 320, 328, 333, 342, 354, 359, 374, 374, 379, 386, 405, 424, 439, 458, 475, 499, 521, 534, 539, 544, 566, 576, 588, 592, 605, 606, 611, 620], "ζ = 1/2": [69, 69, 80, 80, 103, 103, 109, 109, 121, 121, 124, 124, 133, 133, 141, 141, 144, 144, 145, 145, 168, 168, 182, 182, 188, 188, 194, 194, 212, 212, 228, 228, 271, 271, 291, 291, 298, 298, 318, 318, 340, 340, 359, 359, 373, 373, 384, 384, 417, 417, 447, 447, 489, 489, 530, 530, 545, 545, 570, 570, 590, 590, 607, 607, 616, 616]}}, "density_of_states": {"bin_width_cm-1": 40, "percent_of_modes": [0, 3, 11, 15, 13, 5, 4, 6, 8, 7, 3, 4, 3, 6, 6, 6]}, "mean_frequency_cm-1": 297, "mean_frequency_by_element_cm-1": {"Sr": 146, "Cu": 205, "Pt": 198, "O": 404}, "debye_temperature_of_the_mean_frequency_K": 569, "widest_gap_cm-1": 13, "branch_groups": [{"branches": 54, "range_cm-1": [0, 501], "kinetic_energy_percent": {"O": 46, "Sr": 33, "Cu": 11}}, {"branches": 12, "range_cm-1": [514, 626], "kinetic_energy_percent": {"O": 94}}], "zero_point_energy_meV_per_atom": 55.2, "vibrational_free_energy_meV_per_atom": {"50 K": 55, "100 K": 53, "200 K": 42, "298 K": 22, "600 K": -78, "1000 K": -266}, "vibrational_entropy_J_per_K_mol_atoms": {"50 K": 1.6, "100 K": 6.2, "200 K": 15.6, "298 K": 23.2, "600 K": 38.8, "1000 K": 51.1}, "isochoric_heat_capacity_J_per_K_mol_atoms": {"50 K": 3.9, "100 K": 9.9, "200 K": 17.1, "298 K": 20.5, "600 K": 23.6, "1000 K": 24.5}, "isochoric_specific_heat_at_298_K_J_per_g_K": 0.365, "mean_on_site_force_constant_N_per_m": {"Sr": 123, "Cu": 199, "Pt": 681, "O": 174}, "rms_displacement_along_one_axis_at_298_K_Å": {"Sr": 0.077, "Cu": 0.077, "Pt": 0.056, "O": 0.085}, "rms_displacement_along_one_axis_at_0_K_Å": {"Sr": 0.039, "Cu": 0.041, "Pt": 0.026, "O": 0.057}, "rms_displacement_by_axis_at_298_K_Å": {"Sr": {"a": 0.078, "b": 0.08, "c": 0.074}, "Cu": {"a": 0.07, "b": 0.091, "c": 0.069}, "Pt": {"a": 0.055, "b": 0.059, "c": 0.054}, "O": {"a": 0.083, "b": 0.091, "c": 0.079}}}, "structure": {"cell": {"a": 9.344, "b": 9.744, "c": 6.687, "beta": 91.55}, "sites": [["Sr", "4e", 0, 0.1008, 0.25], ["Sr", "8f", 0.1855, 0.426, 0.3768], ["Cu", "4e", 0, 0.6943, 0.25], ["Pt", "4c", 0.25, 0.25, 0], ["O", "8f", 0.0557, 0.3382, 0.0358], ["O", "8f", 0.146, 0.072, 0.9288], ["O", "8f", 0.2091, 0.3134, 0.7151]], "relaxed_in": "r²SCAN", "starting_structure": "a measured one from the Crystallography Open Database"}, "ground_state": {"method": "r²SCAN", "program": "dft", "energy_above_hull_meV_per_atom": 0, "magnetic_order": "antiferromagnetic"}, "notes_on_the_results": {"notes": ["The optical frequencies at Γ are without the shift of the longitudinal modes, which takes none above the highest.", "The zone's boundary is listed only where a wave doubles the cell. The softest mode there has 46% of its kinetic energy on Sr, 23% on Pt, 16% on Cu and 14% on O.", "The forces are those of its calculated antiferromagnetic order at 0 K.", "The remaining notes are on the crystal's structure and ground state.", "Without a U, the gap in r²SCAN of a compound with moments on an open d shell can be several times too narrow."]}, "run_times": {"this_property": ["r²SCAN single point, 313 runs (spin-polarised): from 66 s (44 atoms, 48 k-points) to 5.4 min (88 atoms, 24 k-points) on 16 vCPUs (AMD EPYC), summing to 15 h.", "PBEsol+U single point, 3 runs (44 atoms, spin-polarised): from 21 s (16 k-points) to 58 s (64 k-points) on 16 vCPUs (AMD EPYC), summing to 1.7 min.", "PBEsol+U search for the lowest filling of the orbitals (44 atoms, 6 k-points, spin-polarised, light settings): 57 s on 4 vCPUs (AMD EPYC).", "PBEsol+U relaxation, 2 runs (44 atoms, spin-polarised): 42 s (16 k-points, 6 steps) and 52 s (36 k-points, 2 steps) on 16 vCPUs (AMD EPYC).", "PBEsol+U single point with band energies, 2 runs (44 atoms, 64 k-points, spin-polarised): 69 s (bands at 29 k-points) and 2.3 min (bands at 128 k-points) on 16 vCPUs (AMD EPYC).", "PBEsol+U DFPT permittivity and Born charges with their ground state (44 atoms, 48 k-points, 96-point k-mesh for the field's response in a reduced basis, spin-polarised): 21 min on 32 vCPUs (AMD EPYC).", "phonopy, phonon spectrum and thermal properties from given force constants (22 atoms): 24 s on 4 vCPUs (Intel Xeon).", "phonopy, phonon density of states from given force constants (22 atoms): 8 s on 4 vCPUs (Intel Xeon).", "phonopy, phonon dispersion from given force constants (22 atoms): 1 s on 4 vCPUs (Intel Xeon).", "Together these used 259 vCPU-hours."]}}